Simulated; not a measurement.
{"formula": "Ca2ZnSb2", "space_group": "Cmc2_1", "property": "band gap under pressure", "method": {"name": "r²SCAN+rVV10, from cells of slightly less and more volume with the shape and atoms relaxed, at 0 K", "program": "dft", "known_error": "In our tests of r²SCAN on nine mostly stiff crystals without moments, the gap's dE/d ln V was on average 1.0 eV from the measured one and its dE/dP 7 meV per GPa, though a soft crystal's error per GPa can be many times that."}, "notes": ["The slopes leave out spin–orbit coupling, which can change them.", "The remaining notes are on the crystal's structure and ground state.", "With spin–orbit coupling a gap in r²SCAN+rVV10 is usually too narrow, so it needn't be nearer the real one than the gap without."], "caution": "The crystal's structure or ground state is in some doubt; see the notes after the results.", "structure": {"cell": {"a": 4.513, "b": 16.926, "c": 7.263}, "sites": [["Ca", "4a", 0, 0.02, 0], ["Ca", "4a", 0, 0.2028, 0.3053], ["Zn", "4a", 0, 0.4088, 0.159], ["Sb", "4a", 0, 0.1689, 0.7519], ["Sb", "4a", 0, 0.4319, 0.7804]], "relaxed_in": "r²SCAN+rVV10", "starting_structure": "a calculated one from the Open Quantum Materials Database"}, "values": {"gap_slope_with_pressure_meV_per_GPa": -173, "gap_slope_with_log_volume_eV": 6.05, "least_direct_gap_slope_with_log_volume_eV": 4.94, "hydrostatic_bulk_modulus_GPa": 35.1}, "ground_state": {"method": "r²SCAN+rVV10", "program": "dft", "energy_above_hull_meV_per_atom": 0, "band_gap_eV": 0.47, "band_gap_with_spin_orbit_eV": 0.3, "magnetic_order": "none"}, "notes_on_the_results": {"notes": ["With 2% less and more volume (steps of 0.02 in ln V), and the shape and atoms relaxed, the pressure changes by +0.71 and −0.69 GPa, which is a bulk modulus of 35.1 GPa. Each 1% of volume changes a by 0.06%, b by 0.16% and c by 0.78%.", "The r²SCAN+rVV10 gap changes by −122 meV when squeezed and by +120 meV when stretched, so dE/d ln V is 6.05 eV and dE/dP is −172.6 meV per GPa.", "The least direct gap changes by −98 meV when squeezed and by +100 meV when stretched, so its dE/d ln V is 4.94 eV and its dE/dP is −140.8 meV per GPa.", "The remaining notes are on the crystal's structure and ground state.", "In r²SCAN+rVV10, a gap as narrow as this crystal's is often half the real one, or less."]}, "run_times": {"this_property": ["r²SCAN+rVV10 relaxation in a fixed cell, 8 runs (10 atoms, 160 k-points): from 11 s (1 step) to 25 s (3 steps) on 16 vCPUs (AMD EPYC), summing to 2.4 min.", "r²SCAN+rVV10 single point with band energies, 3 runs (10 atoms, 120 k-points, bands at 36 k-points): 10 to 13 s each on 16 vCPUs (AMD EPYC), summing to 33 s.", "Together these used 47 vCPU-minutes."]}}